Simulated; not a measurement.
{"step": "C2H2* + O* → CHC* + OH*", "face": "Rh(100)", "about": "Part of a network of reactions for the thermal atomic layer deposition of Rh on itself. The slab was cut from the crystal at rev-vdW-DF2's lattice (a = 3.811 Å), and is 7.6 Å thick, with its lowest 60% of atoms held. In rev-vdW-DF2 its surface energy is 14% above that of the lowest face that was tried, (111). In rev-vdW-DF2's tests of this slab with Cl, CO and an adatom, a finer k-mesh than the energies' moved an energy of adsorption by up to 0.01 eV (0.6%), a wider cell (where the site was the same) by 0.007 eV (0.4%), and more held layers by 0.02 eV (1.1%), where the percentages are of those energies' mean size.", "method": "Plane-wave PAW DFT in our DFT code. rev-vdW-DF2 made the structures and vibrations, from starts that learned potentials proposed, and r²SCAN+rVV10, optB88-vdW and RPBE are single points on those structures. optB88-vdW is close kin to rev-vdW-DF2, so their agreement shows little, and RPBE has no dispersion, so it binds large fragments too weakly. A star marks what is adsorbed. Each fragment is alone in its cell on a clean face, where a film that grows is crowded and rough. Energies are electronic, with no zero-point energy unless they say so. The slab is Rh80, with its lowest 48 atoms held, in a cell of 1.16 nm² by 22.5 Å, with a dipole correction. Its k-mesh is 2×2 shifted for structures and 3×3 for energies, which are extrapolated from a Gaussian smearing of 0.2 eV. Each energy had a search for lower electronic states. rev-vdW-DF2's also tested for a magnet, and the other methods have spin only where it found one. Wavenumbers are with the slab held still, so by the reduced mass the stretch of a bond to one of its atoms is too low, by up to about half where that atom is much the lighter. Reactants and products are each at their lowest found, and apart, from runs that aren't among those timed here. Atoms count as bonded within 1.22 times the sum of their covalent radii plus 0.1 Å, and hollows of different stacking aren't told apart.", "search": "The learned potential PET-MAD began 18 scans and 40 guesses with the bonds half made, and refined the lowest, which it also tried at 24 other places. Another learned potential climbed from 32 copies of the lowest tops. DFT tried 2 of the lowest paths, and a lower one may exist. Moves between sites and conformers are taken to be faster than the step. One calculator jumped between all these structures, which is the likely cause of any warning on its trajectory's energy.", "known_errors": ["Against 15 barriers of small molecules on Ru, Rh, Ir and NiAl, derived from measurements (three are those of functionals that match molecular beams, one of them RPBE), the mean absolute error was 0.41 eV (46% of the mean size) in rev-vdW-DF2, 0.50 (55%) in r²SCAN+rVV10, 0.35 (39%) in optB88-vdW and 0.16 (18%) in RPBE. On average rev-vdW-DF2 put the 7 from the gas 0.56 eV (77%) too low, the 5 splittings on the surface 0.29 eV (31%) too low and the 3 recombinations 0.28 eV (22%) too high. In rev-vdW-DF2, 29 differences between them of over 0.2 eV (0.87 on average) were 58% off, and 86% had the right sign. So rev-vdW-DF2 missed our pass mark (0.2 eV and 25%, with differences under 50% off and 85% right in sign). RPBE met it. Trends between faces are barely tested. No measured case had a halogen, a precursor or a large ligand, or was on Mo or a silicide.", "A random 162 steps were searched again on PET-MAD alone, about three times as hard and from another seed. In rev-vdW-DF2 its top was over 0.1 eV lower (about 14% of a typical barrier) in 24, and that much higher in 11. Only 10 of the lower ones were converged saddles that lead to the products, and those were at most 0.5 eV lower.", "As a test of the program alone, VASP made r²SCAN+rVV10 single points on the same structures for 1099 steps of smaller fragments without spin. Its barriers differed from our DFT code's by a mean 0.004 eV (0.6% of their mean size), and by at most 0.03."], "outcome": "The top is a saddle that was converged on DFT's forces, with a negative curvature along its mode. DFT relaxations from its two sides gave the structures before and after it. Those could stop at 0.05 eV/Å, so either may be a shelf and no true minimum.", "top_above_the_reactants_eV": {"rev-vdW-DF2": 1.27, "r²SCAN+rVV10": 1.37, "optB88-vdW": 1.31, "RPBE": 1.29, "range": "0.10 eV, 8% of their mean size (0.10 eV without RPBE)"}, "reaction_energy_eV": {"rev-vdW-DF2": 0.07, "r²SCAN+rVV10": 0.02, "optB88-vdW": 0.11, "RPBE": -0.01, "range": "0.12 eV, of values near zero (0.09 eV without RPBE)", "signs": "too near zero to tell"}, "rates": {"about": "By transition-state theory, at kT/h over the highest in free energy of the top and the two sides, with no tunnelling, diffusion or count of equivalent paths. Where two fragments meet, a constant is per site, and is to be multiplied by both coverages. The adsorbate's atoms vibrate harmonically on a rigid slab, with imaginary modes and those under 50 cm⁻¹ raised to that, which understates the entropy of what is loosely bound.", "°C": [200, 300, 400], "forward": {"rev-vdW-DF2_zero_point_change_to_the_top_eV": -0.13, "rev-vdW-DF2_prefactor_over_the_top_at_300_°C_per_s": "4.2e+12", "log10_rate_constant_per_s": {"rev-vdW-DF2": [0.4, 2.6, 4.1], "r²SCAN+rVV10": [-0.6, 1.7, 3.4], "optB88-vdW": [0.0, 2.2, 3.8], "RPBE": [0.2, 2.4, 3.9], "range": [1.0, 0.9, 0.7], "range_without_RPBE": [1.0, 0.9, 0.7]}}, "backward": {"rev-vdW-DF2_zero_point_change_to_the_top_eV": -0.14, "rev-vdW-DF2_prefactor_over_the_top_at_300_°C_per_s": "2.4e+12", "log10_rate_constant_per_s": {"rev-vdW-DF2": [1.1, 3.0, 4.4], "r²SCAN+rVV10": [-0.4, 1.8, 3.4], "optB88-vdW": [1.1, 3.0, 4.4], "RPBE": [0.0, 2.1, 3.7], "range": [1.5, 1.2, 1.0], "range_without_RPBE": [1.5, 1.2, 1.0]}}}, "in_rev-vdW-DF2": {"apart": {"C2H2*": "C to 2 Rh (×2)", "O*": "O to 4 Rh", "CHC*": "C to 4 Rh; C to 2 Rh", "OH*": "O to 2 Rh"}, "along_the_path": {"before": {"eV_against_the_top_on_the_structures_mesh": -1.13, "parting_C3–H4_Å": 1.1, "forming_H4–O5_Å": 3.08, "bonded": "C to 2 Rh (×2); O to 2 Rh"}, "top": {"eV_against_the_top_on_the_structures_mesh": 0.0, "parting_C3–H4_Å": 1.36, "forming_H4–O5_Å": 1.34, "bonded": "C to 2 Rh (×2); O to 2 Rh"}, "after": {"eV_against_the_top_on_the_structures_mesh": -1.2, "parting_C3–H4_Å": 3.11, "forming_H4–O5_Å": 0.98, "bonded": "C to 2 Rh; C to 4 Rh; O to 2 Rh"}}, "at_the_top": {"bonds_to_the_slab_Å": {"C1–Rh(s)": [2.12, 2.12], "C3–Rh(s)": [1.98, 1.98], "O5–Rh(s)": [1.98, 1.98]}, "own_bonds_Å": {"C1–H2": 1.1, "C1–C3": 1.41, "C3–H4": 1.36}, "bader_charge_e": -0.96, "bader_charges_e": {"C1": -0.23, "H2": 0.09, "C3": -0.41, "H4": 0.41, "O5": -0.83}, "work_function_eV": {"clean": 5.37, "with_it": 5.34}, "d_band_centre_of_the_bonded_atoms_when_clean_eV": -1.7, "largest_move_of_a_slab_atom_Å": 0.12, "wavenumbers_cm-1": "1668i 176 271 361 394 420 443 475 530 672 967 991 1136 1262 2969", "structure_Å": "C1 0.00 0.00 1.49; H2 -0.49 0.00 2.48; C3 1.39 0.00 1.31; H4 2.71 0.00 1.67; O5 4.04 0.00 1.47; Rh(s) -0.89 -1.32 0.09; Rh(s) -0.89 1.32 0.09; Rh(s) 1.77 -1.46 0.02; Rh(s) 1.77 1.46 0.02; Rh(s) 4.49 -1.37 0.11; Rh(s) 4.49 1.37 0.11"}}, "run_times": ["a search for a fragment's poses with the learned potential PET-MAD (84 atoms): 251 s on 16 vCPUs (Intel Xeon).", "a search for a step's saddles with the learned potential PET-MAD (85 atoms): 887 s on 16 vCPUs (Intel Xeon).", "rev-vdW-DF2 search for a saddle and its ends in our DFT code, with the learned potential PET-MAD choosing the steps (85 atoms): 912 s on 16 vCPUs (AMD EPYC).", "rev-vdW-DF2 relaxation of a slab in our DFT code (80 atoms): 67 s on 16 vCPUs (Intel Xeon).", "rev-vdW-DF2 single point on a slab in our DFT code, with a search for lower electronic states, 3 runs (80 to 85 atoms): 26 to 531 s each on 16 vCPUs (AMD EPYC).", "r²SCAN+rVV10 single point on a slab in our DFT code, with a search for lower electronic states, 2 runs (80 to 85 atoms): 309 to 431 s each on 16 vCPUs (Intel Xeon).", "optB88-vdW single point on a slab in our DFT code, with a search for lower electronic states, 2 runs (80 to 85 atoms): 98 to 195 s each on 16 vCPUs (Intel Xeon).", "RPBE single point on a slab in our DFT code, with a search for lower electronic states, 2 runs (80 to 85 atoms): 41 to 66 s each on 16 vCPUs (Intel Xeon).", "searches for saddles and their ends with a learned potential, and not DFT (85 atoms): 20 s on one shared H100.", "rev-vdW-DF2 force constants of an adsorbate by finite differences in our DFT code (85 atoms): 621 s on 16 vCPUs (AMD EPYC)."]}